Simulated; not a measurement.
{"reaction": "SiEt(OMe)3 → Si(OMe)3 + Et", "what": "Loss of Et from ethyltrimethoxysilane as a radical, in the gas", "ligands": {"Et": "ethyl", "OMe": "methoxo"}, "about": "Each species is calculated as one uncharged molecule in vacuum, in its lowest form found, whatever its form in a real solid, liquid or vapour. Molecules are chosen to fill series, and some have never been made.", "series": ["Loss of Et from MEt(OMe)3 as a radical, in the gas", "Loss of X from Si(OMe)3X as a radical, in the gas", "Loss of Et from SiEtZ3 as a radical, in the gas"], "method": {"program": "The DFT code, in Gaussian basis sets, with all electrons and scalar relativity (X2C).", "structures": "Shapes, conformers and spins were searched with the learned potential OrbMol-v2. The lowest few of each spin were then relaxed in PBE0-D3(BJ), which also gave the harmonic vibrations. That used x2c-TZVPPall on C and H, and the energies' basis on other atoms.", "energies": "Single points on those structures, each with a search for lower electronic states, in x2c-TZVPPall (quadruple zeta from K on) with added diffuse functions, and with no counterpoise correction. Open shells are unrestricted, and so is a singlet where that lowers it. Each species has the spin that is lowest in ωB97M-V, which is the main method. ωB97M(2) is a double hybrid.", "CCSD(T)": "On restricted Hartree–Fock orbitals, in x2c-TZVPPall, plus MP2's change on going to x2c-QZVPPall with added diffuse functions. Hf to Hg instead have cc-pwCVTZ-PP and cc-pwCVQZ-PP, with core potentials. The valence is correlated, with any shells just under it, and the rest is frozen. It isn't extrapolated to a complete basis.", "thermal_terms": "An ideal gas at 1 bar, of rigid rotors with PBE0-D3(BJ)'s unscaled harmonic vibrations. The entropy of modes under about 100 cm⁻¹ is damped by Grimme's formula. Only one conformer counts, so entropies and free energies of floppy molecules are rough. All the methods share these terms, and the spin–orbit shift.", "charges_and_bond_orders": "Intrinsic charges and spin populations come from the DFT code's own form of intrinsic atomic orbitals, and bond orders are Wiberg–Mayer indices in similar orbitals.", "spin_orbit_coupling": "Only degenerate radicals' first-order lowering is counted, from their PBE0 orbitals, or for a free atom from the DFT code's built-in PBE atom."}, "check_against_measurements": "On 36 measured main-group bond enthalpies (nearly all to H, halogens or alkyls, and none of them to Ga or In), ωB97M-V is off by a mean of 10 kJ/mol (3.1%), and passes the marks that were set beforehand. Its changes between like molecules are 18% off, and 40 of the 40 clear ones have the right sign. The other methods' mean errors are PBE0-D3(BJ) 4.7% on 39, r²SCAN-D4 5.4% on 39, ωB97M(2) 3.3%, CCSD(T) 3.3% on 38. Cases that the two ωB97M functionals were probably fitted to don't count for those.", "check_of_the_search": "Of 139 random reactions that were searched again, with 2.5 times the effort and other random starts, 0 of 263 species and 2 of 32 saddles came out over 4 kJ/mol lower. The largest fall in a barrier was 41 kJ/mol (13%). The reaction enthalpies moved by a mean of 0.1 kJ/mol (0.04%). That leaves out 1 whose repeat hadn't ended.", "products_less_reactants": {"enthalpy_at_298_K_kJ_per_mol": {"ωB97M-V": 396.8, "PBE0-D3(BJ)": 371.1, "r²SCAN-D4": 352.1, "ωB97M(2)": 393.9, "CCSD(T)": 389.5}, "agreement": "The 5 values agree on its sign. They span 45 kJ/mol, or 11% of ωB97M-V's.", "its_parts_kJ_per_mol": {"ωB97M-V electronic energy": 411.5, "spin–orbit shift": 0.0, "PBE0-D3(BJ) zero-point energy": -19.0, "heating to 298 K": 4.3}, "PBE0-D3(BJ)_entropy_at_298_K_J_per_mol_K": 192, "ωB97M-V_Gibbs_energy_at_1_bar_kJ_per_mol": {"298 K": 340, "500 K": 300, "700 K": 261}, "D3(BJ)_dispersion's_part_of_PBE0's_value_kJ_per_mol": 14.0}, "the_broken_bond_in_PBE0-D3(BJ)": {"ligand": "Et", "distances_Å": {"Si–C": 1.854}, "bond_order": 0.82, "relaxed_force_constant_N_per_m": 301, "ligand's_intrinsic_charge_e": -0.31, "ligand's_Bader_charge_e": -0.69, "electronic_energy_to_part_the_unrelaxed_fragments_kJ_per_mol": 425, "their_relaxation_afterwards_kJ_per_mol": {"the rest": -4, "the ligand": -36}}, "ceilings_on_the_rate": {"method": "A rough ceiling, as no path was searched: the equilibrium constant, times the rate at which the two products would rejoin if every collision of hard spheres 5 Å across did so, and at most kT/h. A barrier to rejoining, a change of spin or the need to line up makes the real rate lower, perhaps by powers of ten. It's the forward rate alone, in the high-pressure limit, so a small molecule at a reactor's pressure can be far slower, and a surface far faster. The rates aren't checked against measurements, and an error of 10 kJ/mol changes one 8-fold at 300 °C. The methods share their entropies, whose error can be tenfold too, and isn't in the spread.", "200 °C": {"log10_of_the_rate_per_s": {"ωB97M-V": -23.8, "PBE0-D3(BJ)": -21.0, "r²SCAN-D4": -18.9, "ωB97M(2)": -23.5, "CCSD(T)": -23.0}, "spread_across_methods_in_powers_of_ten": 4.9, "in_ωB97M-V": {"set_by": "the products' parting", "ΔH_kJ_per_mol": 397, "log10_of_the_prefactor_of_exp(−ΔH/RT)_per_s": 20.0}}, "300 °C": {"log10_of_the_rate_per_s": {"ωB97M-V": -16.2, "PBE0-D3(BJ)": -13.8, "r²SCAN-D4": -12.1, "ωB97M(2)": -15.9, "CCSD(T)": -15.5}, "spread_across_methods_in_powers_of_ten": 4.1, "in_ωB97M-V": {"set_by": "the products' parting", "ΔH_kJ_per_mol": 396, "log10_of_the_prefactor_of_exp(−ΔH/RT)_per_s": 19.9}}, "400 °C": {"log10_of_the_rate_per_s": {"ωB97M-V": -10.8, "PBE0-D3(BJ)": -8.8, "r²SCAN-D4": -7.3, "ωB97M(2)": -10.6, "CCSD(T)": -10.3}, "spread_across_methods_in_powers_of_ten": 3.5, "in_ωB97M-V": {"set_by": "the products' parting", "ΔH_kJ_per_mol": 395, "log10_of_the_prefactor_of_exp(−ΔH/RT)_per_s": 19.9}}}, "species": [{"species": "SiEt(OMe)3", "name": "ethyltrimethoxysilane", "formula": "C5H14O3Si", "spin": "singlet", "starts_relaxed": {"by the learned potential": 32, "by DFT, until clearly higher": 3}, "in_PBE0-D3(BJ)": {"bonds_to_the_centre": [{"ligand": "Et", "count": 1, "distances_Å": {"Si–C": 1.854}, "bond_order": 0.82, "relaxed_force_constant_N_per_m": 301, "ligand's_intrinsic_charge_e": -0.31}, {"ligand": "OMe", "count": 3, "distances_Å": {"Si–O": 1.633}, "bond_order": 0.77, "relaxed_force_constant_N_per_m": 475, "ligand's_intrinsic_charge_e": -0.46}], "angles_degrees": {"C–Si–O": [107, 112, 113], "O–Si–O": [105, 108, 112]}, "centre's_charge_e": {"intrinsic": 1.69, "Bader": 3.17}, "dipole_moment_D": 1.09, "highest_filled_level_eV": -7.84, "orbital_gap_eV": 7.66, "zero_point_energy_kJ_per_mol": 510.4, "entropy_at_298_K_J_per_mol_K": 491, "strongest_harmonic_infrared_bands_[cm⁻¹,km/mol]": [[785, 127], [830, 128], [1147, 560], [1216, 275], [3018, 128]], "atoms_Å": "Si 0.000 0.000 0.000; C 0.396 2.690 -0.814; C 0.552 1.732 0.366; H 0.965 2.346 -1.680; H 0.745 3.694 -0.566; H -0.648 2.764 -1.122; H -0.011 2.100 1.230; H 1.598 1.689 0.690; C 2.133 -1.172 -1.152; O 0.812 -0.694 -1.235; H 2.249 -1.882 -0.329; H 2.375 -1.675 -2.088; H 2.846 -0.352 -1.010; C -2.311 -1.021 -0.903; O -1.571 0.082 -0.429; H -3.340 -0.697 -1.062; H -1.905 -1.389 -1.848; H -2.311 -1.843 -0.180; C -0.318 -0.767 2.559; O 0.232 -0.996 1.284; H -0.144 -1.652 3.173; H 0.153 0.090 3.050; H -1.397 -0.588 2.508"}}, {"species": "Si(OMe)3", "name": "trimethoxosilicon", "formula": "C3H9O3Si", "spin": "doublet", "⟨S²⟩_in_ωB97M-V": 0.751, "starts_relaxed": {"by the learned potential": 32, "by DFT, until clearly higher": 2}, "in_PBE0-D3(BJ)": {"bonds_to_the_centre": [{"ligand": "OMe", "count": 3, "distances_Å": {"Si–O": 1.635}, "bond_order": 0.82, "relaxed_force_constant_N_per_m": 456, "ligand's_intrinsic_charge_e": -0.45}], "angles_degrees": {"O–Si–O": [108]}, "centre's_charge_e": {"intrinsic": 1.34, "Bader": 2.45}, "centre's_intrinsic_spin_population": 0.73, "dipole_moment_D": 0.55, "highest_filled_level_eV": -5.62, "orbital_gap_eV": 3.81, "zero_point_energy_kJ_per_mol": 335.6, "entropy_at_298_K_J_per_mol_K": 427, "strongest_harmonic_infrared_bands_[cm⁻¹,km/mol]": [[823, 181], [1141, 726], [1209, 246], [3029, 204], [3098, 80]], "atoms_Å": "Si 0.000 0.000 0.000; C 1.445 -1.307 1.879; O 1.193 -0.985 0.527; H 1.682 -0.411 2.458; H 2.299 -1.983 1.908; H 0.588 -1.808 2.337; C 0.248 -0.805 -2.572; O 0.193 0.224 -1.608; H 0.373 -0.341 -3.551; H 1.093 -1.473 -2.386; H -0.674 -1.394 -2.581; C -0.594 2.602 0.453; O 0.165 1.447 0.743; H -0.453 2.915 -0.584; H -1.661 2.433 0.629; H -0.255 3.400 1.113"}}, {"species": "Et", "name": "ethyl radical", "formula": "C2H5", "smiles": "[CH2]C", "spin": "doublet", "⟨S²⟩_in_ωB97M-V": 0.753}], "run_times": ["search over shapes, conformers and spins, with the learned potential OrbMol-v2, 3 runs (7 to 23 atoms): 14 to 95 s each on 4 vCPUs (AMD EPYC, Intel Xeon).", "PBE0-D3(BJ) relaxations and vibrations, in the DFT code, 2 runs (16 to 23 atoms): 60 to 147 s each on 8 vCPUs (AMD EPYC).", "single points in four functionals, with PBE0's charges and bond orders, in the DFT code, 2 runs (16 to 23 atoms): 38 to 163 s each on 8 vCPUs (AMD EPYC).", "PBE0-D3(BJ) relaxations and vibrations, in the DFT code (7 atoms): 20 s on 4 vCPUs (AMD EPYC).", "single points in four functionals, with PBE0's charges and bond orders, in the DFT code (7 atoms): 19 s on 4 vCPUs (AMD EPYC).", "CCSD(T) in a triple-zeta basis, and MP2 in a quadruple-zeta one, in the DFT code (23 atoms): 414 s on 32 vCPUs (AMD EPYC).", "CCSD(T) in a triple-zeta basis, and MP2 in a quadruple-zeta one, in the DFT code (16 atoms): 532 s on 16 vCPUs (AMD EPYC).", "CCSD(T) in a triple-zeta basis, and MP2 in a quadruple-zeta one, in the DFT code (7 atoms): 9 s on 4 vCPUs (AMD EPYC).", "PBE0-D3(BJ) single points of the two unrelaxed fragments, in the DFT code (16 atoms): 9 s on 8 vCPUs (AMD EPYC)."]}